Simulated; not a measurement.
{"what": "The passage of one V atom through graphene with a six-atom hole (one ring) whose 6 rim atoms are replaced by N.", "series": ["Metals through graphene with a six-atom hole (one ring) whose 6 rim atoms are replaced by N (the metal changes)", "V through openings in graphene (the opening changes)"], "method": "Plane-wave PAW DFT in our DFT code, with a smooth cutoff about 510 eV, Gaussian smearing of 0.05 eV, a dipole correction and a search for lower electronic states at each minimum and top. Structures, and every value that names no other method, are from r²SCAN+rVV10 on a shifted 2×2 k-mesh, at its own lattice constant. The values of HSE06+rVV10, rev-vdW-DF2, RPBE are single points at those structures, and not their own minima or saddles. HSE06's rVV10 has our DFT code's own fitted damping. RPBE has no dispersion. Each value under energies includes the change that r²SCAN+rVV10 gave on a shifted 4×4 k-mesh. The periodic cell is neutral, with one guest, and the sheet free-standing, with no substrate, metal film or field. Energies are static, with no zero-point or thermal terms, and with collinear spin and no spin–orbit coupling.", "search": "The learned potential PET-MAD-S 1.6 proposed the structures: it dropped the atom on up to ten spots of each face (or of one, where they're alike) and put it at 16 random places in the sheet, all within 3.4 Å of the defect's middle. The minima and tops given here were then relaxed in r²SCAN+rVV10, with every atom free and the cell fixed, the tops by a climbing elastic band. The atom was also dropped into the widest channel in r²SCAN+rVV10 itself. The path is the lowest over all those hops, which may be joined through copies by symmetry. Hops that looked far lower than the highest weren't climbed. No path was tried on which the atom stays behind in place of one of the sheet's, so a lower route may exist. The landings and the path were chosen on the coarser k-mesh. In choosing the deepest minimum, one more within 0.15 eV of the lowest was also compared on the finer one.", "lab_check": "The barriers are unchecked, as we found no measured one for a metal's passage through a known opening. Against related measurements, mostly on supported sheets or bulk crystals, r²SCAN+rVV10 missed two of our marks. Taking a top under the free atom's energy plus 0.3 eV as passable, it gave 4 of 5 reported outcomes (3 of them inferred with DFT's help), but not the only one that was blocked, Au at bilayer silica. For K on graphene it gave a binding 46% (0.46 eV) stronger, and a height just over 7% lower, than those on graphite, against marks of 25% and 7%. It met our marks on 6 bond lengths in graphene's holes (1.2% off on average; 4 are EXAFS fits of N-doped carbon powders) and on adatoms' sites and magnetism (5 of 6 right, but not Co's site).", "known_errors": "The search can miss a lower path or minimum. A second one, with other random starts and twice the effort, moved 5 of 58 random cases' barriers by over 0.1 eV: one down by 0.4 eV (53%), and four up by 8 to 14%. Another learned potential led DFT to a barrier over 0.1 eV lower in 2 of 27 (by 4 to 5%), and to such a deeper minimum in 1 of 28 (by 7% of its binding). Cells about twice as large moved 10 barriers by 0.05 eV on average (1.5% of their mean, but 45% of the smallest), and their binding energies by up to 7%, though the cases that depend most on the k-mesh weren't among them. In 4 cases VASP, on the same structures, differed by up to 0.02 eV in the barrier (at most 8%) and up to 0.13 eV in the binding energy (29% of that one).", "definitions": "A minimum counts if the guest has pulled none of the sheet's atoms from its place and lies within 4.2 Å of the defect's axis, or else only where no other was found. A landing is the lowest such one that an atom dropped from that side relaxed into, which can lie within the sheet, or at which the proposed paths stopped at over 0.5 Å from the middle on that side, if the way from there has the same top. A barrier is the path's top over that landing, so it leaves out the energy to get away again afterwards. The binding energy is the free atom's and the empty sheet's, less that of the deepest minimum that counts, which needn't lie on the path. A height is over the sheet's middle plane, as that lies about the atom. The solid metal is bcc V.", "empty_sheet": {"cell": "C60N6", "unstrained_lattice_constant_A": 2.455, "faces_are_alike": true, "widest_straight_channel_radius_to_the_nuclei_A": 2.84, "buckling_A": 0.01, "cell_moment_muB": {"r²SCAN+rVV10": 0.0, "HSE06+rVV10": 0.0, "rev-vdW-DF2": 0.0, "RPBE": 0.0}, "work_function_of_the_upper_face_eV": 4.77, "about": "This is the lowest form that was found from starts near the plain cut. One whose atoms have hopped to other sites could be lower.", "largest_move_as_the_opening_relaxed_A": 0.07}, "free_atom_moment_muB": {"r²SCAN+rVV10": 5.0, "HSE06+rVV10": 5.0, "rev-vdW-DF2": 5.0, "RPBE": 5.0}, "outcome": "From above the atom relaxes as far as it does from below, so no barrier was found on the way in. What holds it back is the depth of its minimum. In r²SCAN+rVV10 the opening holds the atom 4.9 eV more tightly than the perfect sheet does, so getting away costs more than passing.", "energies": {"barrier_from_above_eV": {"r²SCAN+rVV10": 0.0}, "binding_energy_eV": {"r²SCAN+rVV10": 5.96, "HSE06+rVV10": 5.61, "rev-vdW-DF2": 6.04, "RPBE": 5.4}, "deepest_minimum_over_the_solid_metal_eV": {"r²SCAN+rVV10": -1.04}, "deepest_minimum_over_an_adatom_on_the_perfect_sheet_eV": {"r²SCAN+rVV10": -4.87, "HSE06+rVV10": -4.85, "rev-vdW-DF2": -4.77, "RPBE": -4.74}}, "agreement": {"binding_energy": "The 4 functionals span 0.64 eV (11% of r²SCAN+rVV10's value), and agree on the sign."}, "landing_from_above": {"height_A": -0.0, "nearest_neighbours_A": {"N": [2.03, 2.14]}, "guest_hirshfeld_moment_muB": 3.1, "guest_bader_charge_e": 1.32, "largest_move_of_a_sheet_atom_A": 0.06, "cell_moment_muB": {"r²SCAN+rVV10": 3.0, "HSE06+rVV10": 3.0, "rev-vdW-DF2": 3.0, "RPBE": 3.0}, "work_function_of_the_upper_face_eV": 4.07}, "structures": {"about": "Cartesian positions in Å, from r²SCAN+rVV10, of the guest and of 24 of the sheet's atoms about its way.", "cell": [[14.728, 0.0, 0.0], [-7.364, 12.755, 0.0], [0.0, 0.0, 14.0]], "empty": ["C -1.16 3.50 0.00", "N 0.00 2.84 0.00", "C -1.22 4.94 0.00", "C 2.45 -2.76 0.00", "N 2.46 -1.42 0.00", "N 2.46 1.42 -0.01", "C 3.62 0.74 -0.01", "C 1.16 3.50 -0.01", "C 2.45 2.76 -0.01", "C 1.22 4.94 0.00", "C 3.62 -0.74 -0.01", "C 4.89 -1.41 -0.01", "C 4.89 1.41 -0.01", "C 3.67 3.53 -0.01", "C -3.62 0.74 0.01", "C -2.45 -2.76 0.01", "C -1.16 -3.50 0.01", "C -3.62 -0.74 0.01", "N -2.46 -1.42 0.01", "N -2.46 1.42 0.00", "C -3.66 3.53 0.00", "C -2.45 2.76 0.00", "N 0.00 -2.84 0.00", "C 1.16 -3.50 0.00"], "landing_from_above": ["V 0.50 0.70 0.00", "C -1.17 3.48 0.00", "N 0.03 2.79 0.00", "C -1.21 4.92 0.00", "C 2.43 -2.75 0.00", "N 2.42 -1.39 0.00", "N 2.40 1.41 0.00", "C 3.61 0.72 0.00", "C 1.21 3.52 0.00", "C 2.45 2.81 0.00", "C 1.23 4.94 0.00", "C 3.61 -0.72 0.00", "C 4.88 -1.41 0.00", "C 4.87 1.41 0.00", "C 3.66 3.53 0.00", "C -3.60 0.73 0.00", "C -2.45 -2.76 0.00", "C -1.17 -3.50 0.00", "C -3.61 -0.74 0.00", "N -2.45 -1.42 0.00", "N -2.43 1.40 0.00", "C -3.66 3.52 0.00", "C -2.43 2.76 0.00", "N 0.00 -2.83 0.00", "C 1.16 -3.50 0.00"]}, "run_times": ["relaxation with r²SCAN+rVV10 in our DFT code (2 atoms): 4 s on 8 vCPUs (AMD EPYC).", "starting structures, relaxed by the learned potential PET-MAD-S 1.6 (66 atoms): 56 s on 4 vCPUs (AMD EPYC).", "r²SCAN+rVV10 relaxations in our DFT code, with searches for lower electronic states, 8 runs (66 to 67 atoms): 69 to 687 s each on 16 vCPUs (AMD EPYC, Intel Xeon).", "a search for resting places and paths, by the learned potential PET-MAD-S 1.6 (67 atoms): 135 s on 8 vCPUs (AMD EPYC).", "single points in our DFT code, with searches for lower electronic states, by r²SCAN+rVV10, rev-vdW-DF2, RPBE, 4 runs (1 to 67 atoms): 186 to 1,598 s each on 16 vCPUs (AMD EPYC, AMD EPYC 9755, Intel Xeon).", "HSE06+rVV10 single point in our DFT code, started from r²SCAN+rVV10's, with searches for lower electronic states (67 atoms): 825 s on 16 vCPUs (Intel Xeon).", "HSE06+rVV10 single point in our DFT code, started from r²SCAN+rVV10's, with searches for lower electronic states, 2 runs (1 to 66 atoms): 32 to 37 s each on one H200.", "r²SCAN+rVV10 relaxation of the solid metal in our DFT code (1 atoms): 11 s on 8 vCPUs (AMD EPYC)."]}